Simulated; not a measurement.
{"formula": "LiB(OH)4", "space_group": "Pbca", "property": "relaxed structure and formation energy", "method": {"name": "r²SCAN", "program": "dft", "known_error": "On oxides and halides in our tests, it missed measured formation enthalpies by 0.07 eV per atom and volumes by 1% on average. Its competing phases and elements may have used one too. Put on one zero, their energies agreed within 0.13 meV per atom in nine of ten, but about one magnetic run in fifty ended in another state."}, "notes": ["The hull is built from a list of measured and predicted phases of these elements, in the same method. Most of those were relaxed by a learned potential and then loosely by DFT, which in a few left the potential's cell as it was.", "The formation energy leaves out zero-point energy, which matters with so much hydrogen.", "A label such as H1 counts that element's sites, in the structure's order.", "The formation energy is relative to bcc Li, H₂ molecules, α-rhombohedral B and O₂ molecules.", "Our list of phases has no other structure of this formula, so none was compared.", "The gap in r²SCAN is typically 20 to 30% too narrow, by our tests."], "structure": {"cell": {"a": 7.851, "b": 8.479, "c": 9.143}, "sites": [["Li", "8c", 0.1295, 0.1259, 0.1982], ["H", "8c", -0.0128, 0.6141, 0.7551], ["H", "8c", 0.0797, 0.2157, 0.9264], ["H", "8c", 0.1048, 0.5343, 0.0871], ["H", "8c", 0.139, 0.6077, 0.4658], ["B", "8c", 0.1716, 0.6622, 0.9076], ["O", "8c", 0.0667, 0.6921, 0.429], ["O", "8c", 0.0738, 0.5578, 0.8123], ["O", "8c", 0.162, 0.2079, 0.8455], ["O", "8c", 0.2085, 0.5797, 0.0458]], "relaxed_in": "r²SCAN", "before_relaxation": {"source": "a measured one from the Crystallography Open Database", "space_group": "Pbca", "cell": {"a": 7.936, "b": 8.522, "c": 9.176}, "sites": [["Li", "8c", 0.1319, 0.1259, 0.1984], ["H", "8c", 0.008, 0.6036, 0.765], ["H", "8c", 0.097, 0.2186, 0.9109], ["H", "8c", 0.119, 0.545, 0.082], ["H", "8c", 0.127, 0.617, 0.4568], ["B", "8c", 0.1711, 0.6638, 0.907], ["O", "8c", 0.066, 0.6915, 0.4262], ["O", "8c", 0.076, 0.5581, 0.8118], ["O", "8c", 0.1639, 0.2088, 0.8453], ["O", "8c", 0.207, 0.5833, 0.0458]]}}, "values": {"formation_energy_eV_per_atom": -1.664, "energy_above_hull_meV_per_atom": 0, "cohesive_energy_eV_per_atom": 4.51, "band_gap_eV": 6.24, "gap_is_direct": true, "least_direct_gap_eV": 6.24, "density_g_per_cm3": 1.87, "volume_Å3_per_atom": 7.61, "magnetic_order": "none", "dimensions_of_bonding": 3, "is_polar": false, "nearest_neighbours_Å": {"H–O": 0.97, "B–O": 1.46, "Li–O": 1.93}, "neighbours": {"Li": "4 O (2 at 1.93, 1 at 1.97 and 1 at 2.01 Å) [LiO₄ tetrahedron, angles 98 to 124°]", "H1": "1 O at 0.98 Å, facing 1 O at 1.69 Å (O–H···O 179°)", "H2 and H3": "1 O at 0.98 Å, facing 1 O at 1.76 to 1.85 Å (O–H···O 170 to 172°)", "H4": "1 O at 0.97 Å, facing 1 O at 2.12 Å (O–H···O 179°)", "B": "4 O at 1.46 to 1.50 Å", "O1, O2, O3 and O4": "1 H at 0.97 to 0.98 Å, 1 B at 1.46 to 1.50 Å and 1 Li at 1.93 to 2.01 Å"}, "lowest_mixture_of_other_formulas": [{"formula": "LiB(OH)4·6H2O", "space_group": "P1", "share_of_atoms": 0.7, "formation_energy_eV_per_atom": -1.269, "structure_is_from": "the Materials Project"}, {"formula": "LiBO2", "space_group": "I-42d", "share_of_atoms": 0.3, "formation_energy_eV_per_atom": -2.562, "structure_is_from": "the Materials Project"}], "energy_above_that_mixture_meV_per_atom": -7}, "measured": ["Measured at 120 K: a = 7.936 Å, b = 8.522 Å and c = 9.176 Å (Fronczek et al., Acta Crystallographica E, 2001; COD 2200380). The relaxed volume is 1.9% smaller. In the measured cell, the relaxed fractional coordinates put every atom but H within 0.04 Å of its measured place, and every H within 0.21 Å. A measured place of H is often rough, above all where it was found with X-rays, which hardly see H and put it too near the atom that it is bonded to.", "Measured: density 1.79 g/cm³.", "Measured: density 1.8 g/cm³ (298 K).", "Measured: formation enthalpy -1627.5 kJ/mol.", "Measured: formation enthalpy -1627.5 kJ/mol, or -1.6867 eV/atom.", "Measured: formation enthalpy -1.6867 eV/atom.", "Measured: volume 7.80 Å³/atom (diffraction).", "Measured: volume 7.76 Å³/atom (120 K, diffraction)."], "notes_on_the_results": {"notes": ["DFT reaches this structure both by itself and after a learned potential has taken the relaxation's first steps. No distortion of lower symmetry was looked for, except any that an order of spins or orbitals brings, so the crystal may be unstable against one.", "Through its 4 O, Li shares corners with 4 B. Through its 4 O, B shares corners with 4 Li.", "The relaxed crystal is itself among the listed phases, one from the Materials Project, and the Materials Project or the COD lists a sample in its space group.", "No moments survive from a start with parallel spins.", "The band gap is direct, at Γ."]}, "run_times": {"relaxation_and_ground_state": ["The learned potential PET-MAD, first guess at the structure, which DFT may not use (80 atoms): 28 s on 4 vCPUs (AMD EPYC).", "r²SCAN single point, 3 runs (80 atoms): from 13 s to 21 s (both of those: 3×3×3 k-mesh, spin-polarised) on 16 vCPUs (AMD EPYC), summing to 51 s.", "r²SCAN relaxation, 2 runs (80 atoms, 3×3×3 k-mesh): 15 s (5 steps) and 21 s (7 steps) on 16 vCPUs (AMD EPYC).", "r²SCAN single point with band energies, 2 runs (80 atoms, 3×3×3 k-mesh): 9 s (bands at 4 k-points) and 25 s (bands at 42 k-points) on 16 vCPUs (AMD EPYC).", "Together these used 34 vCPU-minutes."]}}